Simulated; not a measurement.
{"formula": "AgP2", "space_group": "P2_1/c", "property": "infrared spectrum", "method": {"name": "r²SCAN, from the harmonic vibrations at Γ and the Born charges", "program": "dft", "known_error": "In our tests of r²SCAN on 200 measured infrared and Raman lines of 41 crystals, half of the frequencies were within 1.6% and nine in ten within 7%, soft ones worst, but no intensity was compared with a measurement."}, "notes": ["By symmetry, the optical modes are 9Ag + 9Bg, seen in Raman spectra alone; and 8Au + 7Bu, seen in infrared spectra alone.", "The lines are at their harmonic, transverse frequencies. Stability away from Γ wasn't calculated. Only some are described one by one, mostly the strongest. Intensities are areas, averaged over directions and for a mole of the formula as it's written. A relative one has the largest as 100, and is null where symmetry forbids the line. Brackets give the direction of the field that is absorbed. Only the main shares of the kinetic energy are given. A line with no motion named may still stretch bonds."], "caution": "Some of these results are doubtful; see the notes after them.", "values": {"infrared_active_lines": 15, "strongest_line_cm-1": 434, "its_intensity_km_per_mol": 35.7, "total_intensity_km_per_mol": 133, "highest_polar_longitudinal_frequency_cm-1": 452, "lines": [{"frequency_cm-1": 53, "symmetry": "Bg", "relative_intensity": null, "raman_active": true, "kinetic_energy": "Ag 97%"}, {"frequency_cm-1": 117, "symmetry": "Au (∥ b)", "relative_intensity": 9, "raman_active": false, "kinetic_energy": "P 70%, Ag 30%"}, {"frequency_cm-1": 140, "symmetry": "Bu (⊥ b)", "relative_intensity": 37, "raman_active": false, "kinetic_energy": "P 62%, Ag 38%"}, {"frequency_cm-1": 242, "symmetry": "Au (∥ b)", "relative_intensity": 24, "raman_active": false, "kinetic_energy": "P 90%"}, {"frequency_cm-1": 267, "symmetry": "Bu (⊥ b)", "relative_intensity": 45, "raman_active": false, "kinetic_energy": "P 97%"}, {"frequency_cm-1": 270, "symmetry": "Bu (⊥ b)", "relative_intensity": 13, "raman_active": false, "kinetic_energy": "P 93%"}, {"frequency_cm-1": 283, "symmetry": "Au (∥ b)", "relative_intensity": 28, "raman_active": false, "kinetic_energy": "P 98%"}, {"frequency_cm-1": 431, "symmetry": "Bu (⊥ b)", "relative_intensity": 92, "raman_active": false, "kinetic_energy": "P 100%", "motion": "stretches P–P"}, {"frequency_cm-1": 434, "symmetry": "Au (∥ b)", "relative_intensity": 100, "raman_active": false, "kinetic_energy": "P 100%", "motion": "stretches P–P"}, {"frequency_cm-1": 473, "symmetry": "Bg", "relative_intensity": null, "raman_active": true, "kinetic_energy": "P 100%", "motion": "stretches P–P"}], "all_absorbing_lines_cm-1": [57, 65, 70, 117, 121, 140, 199, 242, 267, 270, 283, 389, 431, 434, 452], "their_relative_intensities": [3, 5, 4, 9, 6, 37, 0, 24, 45, 13, 28, 1, 92, 100, 4]}, "structure": {"cell": {"a": 6.21, "b": 5.085, "c": 7.842, "beta": 113.32}, "sites": [["Ag", "4e", 0.1421, 0.0495, 0.4018], ["P", "4e", 0.2761, 0.7297, 0.7001], ["P", "4e", 0.4114, 0.094, 0.0844]], "relaxed_in": "r²SCAN", "starting_structure": "a measured one from the Crystallography Open Database"}, "ground_state": {"method": "r²SCAN", "program": "dft", "energy_above_hull_meV_per_atom": 0, "magnetic_order": "none"}, "notes_on_the_results": {"notes": ["The second strongest line, at 431 cm⁻¹, is 92% as strong as the strongest, so a small error could make them change places.", "The Born charges, as means over directions and each element's atoms, are 0.65 for Ag and −0.32 for P.", "The remaining notes are on the crystal's structure and ground state.", "At its size, the gap in r²SCAN is typically 20 to 40% too narrow, by our tests, and can be under half the real one."]}, "run_times": {"this_property": ["r²SCAN DFPT Γ-point phonons, permittivity and Born charges with their ground state (12 atoms, 96 k-points, 576-point k-mesh for the field's response in a reduced basis): 5.4 min on 16 vCPUs (AMD EPYC)."]}}